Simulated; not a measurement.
{"formula": "HfPd12Sn3", "space_group": "P4/mmm", "property": "orbital make-up of the electronic states", "method": {"name": "r²SCAN, with Löwdin's projections of the states", "program": "our DFT code", "known_error": "In our tests on 61 crystals, our DFT code and VASP agreed within 0.05 eV on a centre and 1 point on a share nine times in ten, but another choice of orbitals often changes a share by 10 to 60% of itself, and typically moves a centre by 0.1 eV, or by 0.3 for an early metal's d and 0.7 for a metal's p."}, "notes": ["Our DFT code projects the states on free atoms' orbitals, made orthogonal by Löwdin's method, and our own script averages over energy, so counts and shares are approximate.", "A shell's centre is the mean energy of the middle 80% of its filled states, over all its element's atoms, and its marks are the means around their 10% and 90% points. Its count includes its share of the bonds, so a formally empty shell has one too.", "Energies are from the Fermi level, and states are counted down to −12 eV, or −17 for Hf 5d, Sn 5s and Sn 5p. A shell may have gaps between its marks, so its centre is a mean and needn't be a level. Weight in a distant band can pull a mark far out, and the centre too.", "Densities of states are of both spins, and are converged to about 5%, except beside narrow peaks and in dips. Those at the Fermi level are averaged over about 0.1 eV, so beside a steep edge they take in its tail.", "The rest of the states lies in shells that aren't named, such as most elements' outer s, or in no orbital, as between the atoms. Most metals' empty p shells aren't projected on, so their neighbours' counts and shares take in part of that weight.", "These states are calculated without spin–orbit coupling, which would split Hf 5d and Sn 5p."], "values": {"filled_shells": {"Hf 5d": {"electrons_per_atom": 2.7, "centre_eV": -3.3, "lower_mark_eV": -5.3, "upper_mark_eV": -1.0}, "Pd 4d": {"electrons_per_atom": 9.3, "centre_eV": -3.01, "lower_mark_eV": -4.9, "upper_mark_eV": -1.2}, "Sn 5s": {"electrons_per_atom": 1.4, "centre_eV": -7.7, "lower_mark_eV": -9.7, "upper_mark_eV": -1.2}, "Sn 5p": {"electrons_per_atom": 2.4, "centre_eV": -4.4, "lower_mark_eV": -6.0, "upper_mark_eV": -1.4}}, "states_at_the_fermi_level_per_eV_per_atom": 0.2, "mean_states_per_eV_per_atom_in_ranges_from_the_fermi_level": {"−1.5 to 0 eV": 0.8, "−0.3 to 0 eV": 0.18, "0 to 0.3 eV": 0.17, "0 to 1.5 eV": 0.34}, "shares_at_the_fermi_level_percent": {"Pd 4d": 39, "Sn 5p": 27, "Hf 5d": 7, "Sn 5s": 5, "the rest": 22}, "states_at_the_fermi_level_per_eV_per_atom_of_its_element": {"Hf 5d": 0.23, "Pd 4d": 0.1, "Sn 5s": 0.049, "Sn 5p": 0.29}}, "structure": {"cell": {"a": 3.998, "c": 15.983}, "sites": [["Hf", "1a", 0, 0, 0], ["Pd", "1c", 0.5, 0.5, 0], ["Pd", "1d", 0.5, 0.5, 0.5], ["Pd", "2h", 0.5, 0.5, 0.249], ["Pd", "4i", 0, 0.5, 0.1224], ["Pd", "4i", 0, 0.5, 0.3746], ["Sn", "1b", 0, 0, 0.5], ["Sn", "2g", 0, 0, 0.2505]], "relaxed_in": "r²SCAN", "starting_structure": "a calculated one from the Alexandria database"}, "ground_state": {"method": "r²SCAN", "program": "our DFT code", "energy_above_hull_meV_per_atom": 0, "magnetic_order": "none"}, "notes_on_the_results": {"notes": ["Within 1.5 eV of the Fermi level the density of states, per eV and atom and averaged over about 0.1 eV, is highest (1.71) at the lower end of that range. Within 1.5 eV of the Fermi level it is lowest (0.14) at +0.30 eV."]}, "run_times": {"this_property": ["Our DFT code, r²SCAN single point with density of states (16 atoms, 243 k-points, 1,445-point k-mesh for the density of states): 31 s on 16 vCPUs (AMD EPYC)."]}}